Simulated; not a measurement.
{"formula": "Li4Cu3AcF12", "space_group": "Im-3", "property": "magnetocrystalline anisotropy and orbital moments", "method": {"name": "r²SCAN with spin–orbit coupling, by second variation with a local stand-in for r²SCAN's exchange–correlation kernel in the spins' response", "program": "dft", "known_error": "On 20 ferromagnetic metals in our tests, given their measured structures and orders, it had the measured easy direction for 15 and the anisotropy constant within a factor of two for 10, but another order can reverse its sign."}, "notes": ["These values belong to the calculated collinear order, which may well not be the real one, and another order would have others.", "The finest k-mesh has 216 points, with 122 empty bands and a smearing of 0.1 eV.", "By its cubic symmetry the crystal has no anisotropy of second order.", "The remaining notes are on the crystal's structure and ground state.", "r²SCAN+U can choose the wrong magnetic order, or give one to a crystal that really has none."], "caution": "The crystal's structure or ground state is in some doubt; see the notes after the results.", "values": {"anisotropy_constant_MJ_per_m3": null}, "structure": {"cell": {"a": 7.504}, "sites": [["Li", "8c", 0.25, 0.25, 0.25], ["Cu", "6b", 0, 0.5, 0.5], ["Ac", "2a", 0, 0, 0], ["F", "24g", 0, 0.1755, 0.3033]], "relaxed_in": "r²SCAN+U (U = 3 eV on Cu)", "starting_structure": "a calculated one from the Alexandria database"}, "ground_state": {"method": "r²SCAN+U", "program": "dft", "energy_above_hull_meV_per_atom": 39, "magnetic_order": "ferromagnetic", "kind_of_order_is_decided_in_this_method": false}, "notes_on_the_results": {"notes": ["None of the figures below is given as a value, since it is an oxide or a halide that comes out as a metal, which is often false and then spoils the anisotropy.", "Spin–orbit coupling is added to the collinear state by second variation. In r²SCAN the spin moments within atomic spheres are Cu 0.55, F 0.03 μB. This calculation leaves out the U, so its moments and gap differ from the ground state's. The net spin moment gives μ₀M = 0.11 T.", "Orbital moments within atomic spheres, in second variation, with the spins along a, and positive where parallel to the atom's spin: Cu 0.050 μB.", "The remaining notes are on the crystal's structure and ground state.", "The lowest calculated mixture of competing phases rests on the fitted energy of Cu, with which that metal's compounds are usually off by 0.1 eV for each of its atoms, and seldom by over 0.3. Alloys and other metal-rich compounds of Cu are left out in r²SCAN+U, and one of them might lower the mixture.", "The magnetic order is undecided, since the lowest states are too close to rank with confidence.", "The ground state's Fermi level lies less than 0.1 eV above a gap of about 2.9 eV, with 1 electron between them for every 20 atoms, and less than 0.1 eV below a gap of about 2.7 eV, with 2 holes between them for every 20 atoms. A functional without exact exchange, or a high symmetry, can spread out a carrier that the real crystal traps.", "The crystal comes out as a metal with its U, which suits insulators: a U favours moments, and an order of charges or orbitals that would open a gap can be missed."]}, "run_times": {"this_property": ["r²SCAN single point with force-theorem magnetic anisotropy (20 atoms, 6×6×6 k-mesh, spin-polarised): 35 s on 16 vCPUs (Intel Xeon)."]}}